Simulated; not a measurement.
{"property": "capture of carriers at a defect's level", "host": "monoclinic HfO₂", "formula": "HfO2", "space_group": "P2_1/c", "defect": "F on a site of O next to an interstitial F", "symbol": "F_O–F_i", "level": "(+1/0)", "lies_on": "site 2 of O's 2 kinds (3 Hf at a mean 2.08 Å in the crystal)", "series": ["Capture at the levels of F_O–F_i in monoclinic HfO₂", "Capture at the (+1/0) level of F_O in monoclinic HfO₂, alone and with a neighbouring defect", "Capture at the (+1/0) level of F_i in monoclinic HfO₂, alone and with a neighbouring defect"], "method": "Every value is calculated by DFT, and not measured, in our plane-wave PAW DFT code. Each is under its method's name: the screened hybrid HSE06; DD-r²SCAN, which is r²SCAN with a share of 1/ε∞ = 0.22 of unscreened exact exchange; the middle-range hybrid HISS; or plain r²SCAN, whose gap is too narrow. The cell has 144 sites, on r²SCAN's lattice, with one mean-value k-point and smooth cutoffs centred on 510 eV (HSE06 and HISS) and 570 eV (DD-r²SCAN and r²SCAN). Each charge's start came from a search of many sites, shapes and spins in r²SCAN and HSE06, on an earlier build. HSE06 relaxed those starts. To find two states that a downhill path joins, one charge's structure is then given the other charge and relaxed. Each method relaxed both states at those spins, and followed each along the line through the minima, with closed shells kept unpolarised. Lower electronic states were searched for at both minima's structures, and not at the other points. The points take a looser SCF tolerance than the default, which moved a test's energy by under 0.2 meV. Where the carrier leaves its orbital on the defect, the difference of the two curves is extended as a straight line. Levels have Kumagai and Oba's correction (Phys. Rev. B 89, 195205), and count from that method's own band edges. The ions beyond the cell are added, as a second vibration that a point charge displaces, to the relaxation energies, Huang–Rhys factors, light, barriers and cross-sections. Cross-sections follow Alkauskas, Yan and Van de Walle (Phys. Rev. B 90, 075202), on each method's anharmonic curves. All take HSE06's electron–phonon coupling with the bands within 26 meV of the edge, uncorrected for the cell's charge, and a point charge's Sommerfeld factor at HSE06's harmonic mean mass. That analysis is by our own code. There is no spin–orbit coupling, dispersion term, vibrational entropy or narrowing of the gap by vibrations.", "lab_check": {"result": "This kind missed most of the marks that were set before it was compared with measurements. Only its levels passed. The figures are HSE06's, mostly for Si, Ge and GaN, and no gate oxide or silicon nitride was checked.", "levels": "Passed in HSE06 and DD-r²SCAN, and missed in the other two. 55 of 57 were found, and missed by 0.13 eV on average (10% of the gap), and by up to 0.67. DD-r²SCAN's missed by 0.13, HISS's by 0.18 and r²SCAN's by 0.28. Differences within a host missed by 0.14 eV, which is 90% of their mean size, though those over 0.2 eV had the right sign in 93% of pairs. The only three in oxides (Ga₂O₃ and ZnO) were all about 0.4 eV too shallow (34 to 71% of their depth). HSE06's gaps of GaN and AlN are 8% too narrow, and the other hybrids' 5 to 16% too wide. Oxides' gaps may be further off.", "relaxation_energies": "Missed. 20 were too large by 0.17 eV on average (53% of the measured mean), as an offset and not a factor, and the other hybrids' were larger still. In GaN about 0.07 eV of that comes from how the measured ones are defined. Changes within a host were good to 28%, and those over 0.1 eV had the right sign in 96% of pairs. Ten phonon energies were 37% too low, largely as they leave out the ions beyond the cell.", "light": "Missed. All 16 energies were too low, by 0.45 eV on average (17%; DD-r²SCAN's missed by 12% and HISS's by 11%) and by up to 1.3 in ZnO, though changes over 0.2 eV within a host all had the right sign. Ten widths in GaN were within 11% on average, but their order was unreliable.", "cross_sections": "Missed badly. 30 of 44 got a value. The 16 that release under three times their relaxation energy were off by a median factor of 10, and by up to 10⁵. The other 14 were off by a median factor of about 6,000, and by up to 10¹⁰ or more, nearly all too low, as were all 7 at attractive centres.", "barriers": "Missed. The cross-sections' own had a value for only 11, which missed by 0.02 eV on average, or as much as their size. Of the 16 classical barriers on the curves, 8 were under 0.1 eV, and the rest were 0.12 to 2.3 eV. So a high barrier or a small cross-section here doesn't show that the real capture is slow."}, "known_error": "A random sample, of 69 levels of 25 defects, was repeated in HSE06 in a cell about twice as large, at one k-point. In gaps over 2 eV the levels moved by 0.3% of the gap on average, the relaxation energies by 1.5% of their mean and the barriers by 5% of theirs. In narrower gaps those were 1.3%, 7% and 27%, the last mostly in a few cases. Cross-sections typically moved under twofold, but at worst by over 10⁵ (in Ge). By the later, fuller set of those repeats, about one in nine distances between the minima, and one in seven Huang–Rhys factors, moved by 10% or more. Searching 26 crossings in all coordinates changed their barriers by about 20% of their mean, and lowered 5 by over 0.1 eV. In a small cell, VASP's HSE06 repeated 172 sums of the two relaxation energies to 0.3% of their mean in the wider gaps, and to 0.5% in the narrower. In one more it ended in another electronic state, and was 55% higher. A barrier that rests on an extended curve is rough. Searching 61 defects again, with three times the random moves, found a lower state at 7 of their 183 stable charges (4%).", "definitions": "Q is the mass-weighted distance along the straight line from the higher charge's minimum (x = 0) to the lower's (x = 1). A charge's relaxation energy is its energy at the other's structure above its own minimum. Its phonon energy is from the cell's curvature along Q about that minimum, and its Huang–Rhys factor counts the phonons in its relaxation. A barrier on the curves is the least classical energy at which the two states meet, with the carrier at its band's edge. Tunnelling or a crossing off the line can make a real activation energy far lower, and a repulsive centre's field adds to it. Marcus's is (released − λ)²/4λ, for the mean relaxation energy λ, where the two are within twofold. A capture is inverted if it releases more than the final charge's relaxation energy. Light's energies are vertical ones, between the level and that band's edge. They're given where they lie in the gap and both charges keep the carrier on the defect, and don't show that it glows. A width is at half height, for a Gaussian. It takes one vibration along the line for all those in the cell, and so is narrower than they would give wherever soft and stiff ones both take part. A cross-section is for direct capture by many phonons alone, into one final structure, and is the coefficient over √(3kT/m), with the density-of-states mass. It leaves out capture through excited or hydrogen-like states, other vibrations, Auger capture and light, so a real one can be far larger. The carrier is taken to be in its band, though many oxides trap holes by themselves. A host's atom between the sites, with an empty site beside it, has sometimes just swung aside by about 1 Å, with its bonds whole. A small v is a vacancy.", "notes_with_values_in_HSE06_unless_they_name_another_method": ["In this host HSE06 traps a hole with no defect, about 0.11 eV from its band's edge. So a defect binds one only by as much as its level is deeper than that.", "Some of these results are doubtful; see the notes after them."], "band_gap_eV": {"HSE06": 5.72, "DD-r²SCAN": 6.58, "HISS": 6.58, "r²SCAN": 4.59}, "level_above_valence_band_eV": {"HSE06": 0.78, "DD-r²SCAN": 1.24, "HISS": 1.26, "r²SCAN": 0.13}, "distance_between_the_minima_u½Å": {"HSE06": 7.67, "DD-r²SCAN": 7.8, "HISS": 7.76, "r²SCAN": 7.62}, "longest_move_of_an_atom_Å": {"HSE06": 1.08, "DD-r²SCAN": 1.1, "HISS": 1.09, "r²SCAN": 1.06}, "part_of_each_relaxation_energy_from_ions_beyond_the_cell_eV": 0.28, "states": [{"charge": 1, "net_spin_μB": 1, "structure_in_HSE06": "One F lies between the sites, with 5 O at 2.13 to 2.66 Å, 3 Hf at 2.23 to 2.47 Å and 1 F at 2.30 Å. One F lies 0.56 Å from a 3-fold site of O, with 3 Hf at 2.16 to 2.43 Å, 1 F at 2.30 Å and 5 O at 2.53 to 2.72 Å. Those two atoms are 2.30 Å apart.", "relaxation_is_a_rough_one_from_an_extended_curve_in": "HSE06, DD-r²SCAN, HISS and r²SCAN", "relaxation_energy_eV": {"HSE06": 1.71, "DD-r²SCAN": 1.88, "HISS": 1.97, "r²SCAN": 1.42}, "phonon_energy_meV": {"HSE06": 21, "DD-r²SCAN": 22, "HISS": 22, "r²SCAN": 20}, "Huang_Rhys_factor": {"HSE06": 70.0, "DD-r²SCAN": 76.0, "HISS": 79.0, "r²SCAN": 60.0}}, {"charge": 0, "net_spin_μB": 0, "structure_in_HSE06": "One F lies 0.83 Å from a 3-fold site of O, with 3 Hf at 2.19 to 2.32 Å, 1 F at 2.21 Å and 5 O at 2.37 to 2.60 Å. One F lies between the sites, with 1 F at 2.21 Å, 3 Hf at 2.24 to 2.46 Å and 7 O at 2.36 to 2.86 Å. Those two atoms are 2.21 Å apart.", "relaxation_energy_eV": {"HSE06": 1.86, "DD-r²SCAN": 1.92, "HISS": 1.97, "r²SCAN": 1.71}, "phonon_energy_meV": {"HSE06": 26, "DD-r²SCAN": 28, "HISS": 28, "r²SCAN": 26}, "Huang_Rhys_factor": {"HSE06": 63.0, "DD-r²SCAN": 63.0, "HISS": 64.0, "r²SCAN": 58.0}}], "electron_capture": {"reaction": "F_O–F_i(+1) + e⁻ → F_O–F_i(0)", "centre": "attractive", "energy_released_eV": {"HSE06": 4.94, "DD-r²SCAN": 5.34, "HISS": 5.31, "r²SCAN": 4.45}, "barrier_on_the_curves_eV": {"HSE06": "over 2.5", "DD-r²SCAN": "over 2.5", "HISS": "over 2.5", "r²SCAN": "over 2.5"}, "Marcus's_barrier_eV": {"HSE06": 1.4, "DD-r²SCAN": 1.55, "HISS": 1.41, "r²SCAN": 1.34}, "emitted_light_eV": {"HSE06": 3.08, "DD-r²SCAN": 3.42, "HISS": 3.34, "r²SCAN": 2.75}, "its_width_at_0_K_eV": {"HSE06": 0.45, "DD-r²SCAN": 0.44, "HISS": 0.44, "r²SCAN": 0.44}, "doubts_on_the_cross_section": "An attractive centre often captures much faster through its hydrogen-like states.", "direct_multiphonon_cross_section_at_300_K_cm²": {"HSE06": "under 1e-24", "DD-r²SCAN": "under 1e-24", "HISS": "under 1e-24", "r²SCAN": "under 1e-24"}, "in_HSE06": {"coupling_eV_per_u½Å": 0.008, "coupling_taken_at": "F_O–F_i(+1)", "Sommerfeld_factor_at_300_K": 10.0}}, "hole_capture": {"reaction": "F_O–F_i(0) + h⁺ → F_O–F_i(+1)", "centre": "neutral", "energy_released_eV": {"HSE06": 0.78, "DD-r²SCAN": 1.24, "HISS": 1.26, "r²SCAN": 0.13}, "barrier_rests_on_an_extended_curve_in": "HSE06, DD-r²SCAN, HISS and r²SCAN", "Marcus's_barrier_eV": {"HSE06": 0.14, "DD-r²SCAN": 0.06, "HISS": 0.06, "r²SCAN": 0.33}, "absorbed_light_that_frees_the_carrier_eV": {"HSE06": 2.64, "DD-r²SCAN": 3.16, "HISS": 3.24, "r²SCAN": 1.84}, "direct_multiphonon_cross_section_at_300_K_cm²": {"HSE06": 4.6e-18, "DD-r²SCAN": 5.6e-16, "HISS": 2.2e-16, "r²SCAN": 8e-22}, "its_range_among_the_hybrids_in_decades": 2.1, "in_HSE06": {"coupling_eV_per_u½Å": 0.011, "coupling_taken_at": "F_O–F_i(+1)", "Sommerfeld_factor_at_300_K": 1.0, "coefficient_at_300_K_cm³_per_s": 3e-11, "cross_section_cm²": {"150 K": 1.3e-20, "450 K": 4.2e-17}, "its_activation_energy_near_300_K_eV": 0.17}}, "agreement_between_methods": {"the_level_lies": {"in the gap's lower half": "HSE06, DD-r²SCAN, HISS and r²SCAN"}, "the_lower_barrier_on_the_curves_is": {"the hole's": "HSE06, DD-r²SCAN, HISS and r²SCAN"}, "the_electron's_capture_is": {"inverted": "HSE06, DD-r²SCAN, HISS and r²SCAN"}, "the_hole's_capture_is": {"not inverted": "HSE06, DD-r²SCAN, HISS and r²SCAN"}, "range_of_λ_among_the_hybrids_as_percent_of_its_mean": 10}, "atoms_in_HSE06": {"orbital_that_takes_the_carrier": "By Löwdin's projections at x = 0.44 and one k-point, which can make like atoms differ, it has 57% on O1 (mostly p), 19% on O9 (mostly p) and 7% on F1 (mostly p), and 6% on the half of the atoms that is furthest from the defect.", "bonds_and_near_distances_that_change_most_Å_from_+1_to_0": ["Hf1–F1 3.368 → 2.279", "Hf5–F2 3.239 → 2.295", "Hf3–F2 2.430 → 3.225", "Hf4–F1 2.468 → 2.916", "O1–O9 2.22 → 2.65", "Hf1–F2 2.158 → 2.464", "Hf3–O1 2.209 → 2.039"], "columns": "atom | place at x = 0, in Å from the defect's middle | move to x = 1, in Å | moments at x = 0 and 1, in μB | Bader charges likewise", "nearest_atoms": ["F1 | 0.11 -0.79 -0.82 | 0.33 0.64 0.80 | 0.08 0.00 | -0.78 -0.81", "F2 | -0.11 0.79 0.82 | -0.35 0.23 0.79 | 0.00 0.00 | -0.81 -0.82", "O1 | 0.77 0.04 -2.68 | -0.23 -0.35 0.29 | 0.66 0.00 | -0.90 -1.34", "Hf1 | 1.88 1.61 0.74 | -0.11 -0.06 -0.02 | 0.00 0.00 | 2.78 2.80", "Hf2 | -1.11 -1.13 1.11 | 0.01 0.05 0.11 | 0.00 0.00 | 2.81 2.81", "Hf3 | -0.72 1.16 -1.50 | 0.02 -0.06 -0.11 | 0.01 0.00 | 2.80 2.77", "Hf4 | 2.20 -1.49 -1.94 | -0.01 0.02 -0.01 | 0.01 0.00 | 2.79 2.78", "O2 | -2.22 0.02 -0.48 | 0.11 -0.01 -0.01 | 0.00 0.00 | -1.40 -1.41", "O3 | 1.11 -3.08 -1.26 | -0.09 0.13 0.07 | 0.00 0.00 | -1.35 -1.36", "O4 | 0.68 3.12 1.40 | 0.04 0.05 -0.06 | 0.00 0.00 | -1.35 -1.34", "O5 | -0.39 -0.47 3.03 | -0.10 -0.20 0.21 | 0.00 0.00 | -1.35 -1.35", "O6 | 1.01 2.17 -1.10 | -0.02 -0.02 -0.03 | 0.00 0.00 | -1.36 -1.36", "O7 | 0.63 -2.13 1.39 | -0.04 -0.06 0.09 | 0.00 0.00 | -1.35 -1.35", "O8 | -1.80 -2.56 -0.29 | 0.03 0.05 0.03 | 0.00 0.00 | -1.40 -1.41", "Hf5 | -1.53 1.08 3.72 | 0.05 0.01 -0.06 | 0.00 0.00 | 2.78 2.79", "O9 | 0.98 0.38 -4.86 | -0.03 0.04 -0.04 | 0.21 0.00 | -1.24 -1.36", "O10 | 1.36 -0.40 -7.45 | 0.01 -0.01 -0.02 | 0.01 0.00 | -1.36 -1.36"]}, "curves_in_HSE06": {"columns": "x | Q in u½Å | the cell's energy in eV above its own minimum, of F_O–F_i(+1) | of F_O–F_i(0). Brackets mark a point that the curve leaves out, as one charge's electrons are changing their state there or before it, and a dash one that wasn't obtained.", "points": ["-0.76 | -5.79 | 2.625 | 5.945", "-0.58 | -4.41 | 1.421 | 4.339", "-0.40 | -3.05 | 0.629 | 3.169", "-0.22 | -1.71 | 0.181 | 2.330", "0.00 | 0.00 | 0.000 | 1.578", "0.11 | 0.85 | 0.036 | 1.297", "0.22 | 1.70 | 0.133 | 1.056", "0.33 | 2.56 | 0.274 | 0.844", "0.44 | 3.41 | 0.440 | 0.650", "0.56 | 4.26 | 0.617 | 0.469", "0.67 | 5.11 | 0.786 | 0.302", "0.78 | 5.96 | (0.900) | 0.156", "0.89 | 6.81 | (0.858) | 0.046", "1.00 | 7.67 | (0.812) | 0.000", "1.20 | 9.22 | (1.054) | 0.257", "1.30 | 9.94 | (1.437) | 0.649", "1.40 | 10.75 | (2.240) | 1.465", "1.50 | 11.47 | (3.438) | 2.675"]}, "host_crystal": {"primitive_cell_Å": ["5.1136 0.0000 -0.0068", "0.0000 5.1816 0.0000", "-0.8647 0.0000 5.2237"], "supercell_matrix": [[-1, 2, -1], [1, 2, 1], [2, -1, -1]], "nearest_image_Å": 12.4, "means_over_directions_in_r²SCAN": {"optical_permittivity": 4.55, "static_permittivity": 17.6, "mean_longitudinal_optical_phonon_meV": 83}, "masses_of_one_band_and_valley_in_HSE06": {"electron": {"density_of_states": 1.6, "harmonic_mean": 1.3}, "hole": {"density_of_states": 3.1, "harmonic_mean": 2.7}}}, "notes_on_the_results": {"notes_with_values_in_HSE06_unless_they_name_another_method": ["The search for starts, in HSE06 or r²SCAN, met a state well under its own lowest F_O–F_i(+1), at this charge or another, in which the host had rearranged further or another defect had formed. That state wasn't taken as a start.", "When the lowest F_O–F_i(0) was given a hole, it relaxed to a state 0.11 eV above the lowest F_O–F_i(+1).", "In HSE06, DD-r²SCAN, HISS and r²SCAN an atom moves by over 0.6 Å, so one straight vibration describes the change only roughly."]}, "run_times": ["HSE06 relaxation and search for lower electronic states in our DFT code, 4 runs (145 atoms): 31 to 70 s each on one H100.", "HSE06 in our DFT code: both charges' relaxations, the points of both curves, and the searches for lower electronic states (145 atoms): 314 s on one H100.", "HSE06 relaxation of the perfect supercell, and band edges in the primitive cell, in our DFT code (144 atoms): 19 s on one H200.", "HSE06 electron–phonon couplings with the band edges in our DFT code (145 atoms): 121 s on one H100.", "DD-r²SCAN in our DFT code: both charges' relaxations, the points of both curves, and the searches for lower electronic states (145 atoms): 504 s on one H100.", "DD-r²SCAN relaxation of the perfect supercell, and band edges in the primitive cell, in our DFT code (144 atoms): 26 s on one H200.", "HISS in our DFT code: both charges' relaxations, the points of both curves, and the searches for lower electronic states (145 atoms): 450 s on one H100.", "HISS relaxation of the perfect supercell, and band edges in the primitive cell, in our DFT code (144 atoms): 49 s on one H200.", "r²SCAN in our DFT code: both charges' relaxations, the points of both curves, and the searches for lower electronic states (145 atoms): 1,986 s on 32 vCPUs (AMD EPYC 9755).", "r²SCAN relaxation of the perfect supercell, and band edges in the primitive cell, in our DFT code (144 atoms): 21 s on 32 vCPUs (AMD EPYC)."]}